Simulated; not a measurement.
{"subject": "A step of wet etching: the Si–O bond of Si(CH₃)(OH)₂–OSiH₃, attacked in water by HF, with 3 further water molecules", "context": "The cluster is a free molecule that stands for one site of a low-k organosilicate, with no lattice to hold it. The etchant is met in dilute HF. Clusters and etchants are crossed systematically, so this needn't be a workable etch, and one step's rate isn't a film's etch rate.", "cluster_smiles": "C[Si:1](O)(O)[O:2][SiH3]", "etchant_smiles": "[FH:3]", "numbered_atoms": "1 is the centre, 2 leaves it, and 3 or an atom like it attacks. Protons on N, O, S and halogens are free to move, so the names are of the starting forms.", "total_charge": 0, "method": {"search": "A learned potential (OrbMol-v2), with a correction for the solvent that we fitted to DFT, searched at random for the complexes, intermediates and saddles, with protons passing directly or by way of the other molecules. It kept only paths on which the named etchant breaks the named bond, though a water may bind the centre too, and which leave the cluster's other bonds whole. So an attack by another of the molecules, on another bond or on a capping group may be faster. Most of that search ran on a quicker network that we taught to copy the potential, which then refined the lowest. All structures are closed shells, so no path by way of radicals, or of the solid's own electrons and holes, was searched.", "structures_and_vibrations": "B3LYP-D4 in PySCF, in a C-PCM continuum of water with SMD's radii (but at least 2 Å for metals), then converged the lowest candidates, followed each saddle downhill to both its ends by relaxations in short steps, and gave the vibrations, by differences of its forces. Its basis is def2-SVP on H to F, and def2-TZVP on heavier atoms without the main groups' f functions, with diffuse functions on N, chalcogens and halogens. Every structure, vibration and energy here is from DFT or beyond. ", "energies": "Final energies are single points by PySCF, in the def2-TZVPD basis with density fitting, in SMD's continuum of water at 25 °C, with SMD18's radii for Br and I and at least 2 Å for each metal. Elements past Kr have def2's scalar-relativistic core potentials, and there is no other relativity, no spin–orbit coupling and no counterpoise correction. The second continuum is C-PCM, with 1.2 times the van der Waals radii (1.32 Å for H, and at least 2.4 Å for metals) and no surface tensions. The values in a vacuum are on the same structures. There most ions with two or more negative charges don't bind their last electrons, which only the basis holds in. CCSD(T) is a composite estimate of its basis limit in a vacuum, with ωB97M-V's solvation energy added: Hartree–Fock in quadruple zeta, MP2's correlation extrapolated from triple and quadruple zeta (both by PySCF), and Psi4's DLPNO-CCSD(T) less its local MP2 in triple zeta, with its normal cut-offs, but for a tight one on pairs and looser ones on triples. The bases are jun-cc-pV(n+d)Z for H, B to F and Al to Cl, cc-pwCVnZ for the d block, and aug-cc-pwCVnZ less its highest diffuse shell for the heavier p block, with core potentials from Cu on. The d block's outer cores and the heavier p block's d shells are correlated, and other cores are frozen. On 14 small reactions of ours, the local approximation was 0.014 eV (0.6% of their mean size) from canonical CCSD(T) on average, and at most 0.04 eV (3%), and bound every complex a little too weakly.", "charges_and_bond_orders": "Charges, Wiberg's bond orders (both in intrinsic atomic orbitals) and frontier levels are ωB97M-V's in SMD. Atoms are numbered by their lines in that point's own structure, and angles are in degrees.", "free_energies": "A free energy adds to each method's energy the zero-point and thermal terms of a rigid rotor and harmonic oscillator, with Grimme's free-rotor entropy for soft modes, at 1 mol/L. Each state is the lowest arrangement that was found for it, with no symmetry number or entropy of conformers, so values are for one bond. Changes of conformer and of hydrogen bonds, the moves of protons away from an intermediate's centre or within the reactants' and products' complexes, and a metal's uptake of water are all taken to be fast.", "barriers_and_rates": "The barrier is the largest rise in free energy along the path, from the separate reactants, their complex, or any intermediate that is reached before that rise's top. B3LYP-D4, with estimated thermal terms, judges which minima off the path are so reached. But where such a minimum seemed deep enough to raise the barrier, and its way in lay within about 30 kJ/mol of that top, ωB97M-V at 25 °C settles it for all methods. Every method's barrier is along the path that is lowest by ωB97M-V, which needn't be its own lowest. Rates are Eyring's, with no tunnelling or recrossing. The continuum is that of pure water at 25 °C at every temperature, which is a rough stand-in for a hot or concentrated bath, and its own entropy is counted in the energy. Bringing molecules together costs a gas's entropy here, so a barrier from the separate reactants probably grows too fast with temperature, by roughly 15 kJ/mol in 100 K, and these rates give no reliable activation energy."}, "known_errors": "These calculations missed their check against measurements, in every method. On 31 measured rates of molecules in water, ωB97M-V's barriers are 13 kJ/mol (17%) off on average, which is over a hundredfold in rate. It orders 49 of 53 clearly different pairs of molecules' rates rightly, but its differences are about as far off as the measured ones are large. Against 19 etch rates of Si, Ge and their compounds, each taken as one site's barrier, it's 27 kJ/mol (30%) off, and orders only 16 of 21 clear pairs rightly, so it doesn't predict selectivities. Its 22 activation energies are 30 kJ/mol (51%) too low on average. No molecule tested an oxidation, fluoride's attack on Si, or any bond of Si or Ge but Si–O, and nothing tested HfO₂, ZrO₂, a low-k film or any III–V compound but AlN. For Si–O bonds, ωB97M-V's barriers are 13 kJ/mol (19%) too high on average for four methylsiloxanes with H₃O⁺ and OH⁻, but 30 (30%) too low against six etch rates of silica. In our own tests, three new searches in place of the one, with an earlier and less thorough way of following them up, moved 102 barriers by 4 kJ/mol (6%) on average, 13 of them by over 10, and by at most 26. Converging and vibrating the structures again in a triple-zeta basis on every atom moved 21 smaller cases' barriers by 1.2 kJ/mol (1.4%) on average, and by at most 4. The forces leave out the grid's response. Adding it, on a finer grid, moved 34 structures' free energies by 0.3 kJ/mol on average (0.4% of a typical barrier), and by at most 3.", "separate_reactants": {"about": "The zero of every level is the cluster alone at 1 mol/L, and the etchant together with its waters at 1 mol/L, each in the continuum.", "cluster": {"centre": "Si2", "centre's_charge": 1.86, "centre's_neighbours": [{"atoms": "Si2–O5", "group": "O(Si), which leaves", "length_ang": 1.635, "bond_order": 0.72, "charge": -1.02, "hydrogen_bonds_accepted": 0}, {"atoms": "Si2–C1", "group": "CH₃", "length_ang": 1.839, "bond_order": 0.8, "charge": -0.94, "angle_from_the_leaving_atom": 112}, {"atoms": "Si2–O3", "group": "OH", "length_ang": 1.648, "bond_order": 0.75, "charge": -0.91, "hydrogen_bonds_accepted": 0, "angle_from_the_leaving_atom": 110}, {"atoms": "Si2–O4", "group": "OH", "length_ang": 1.653, "bond_order": 0.74, "charge": -0.92, "hydrogen_bonds_accepted": 0, "angle_from_the_leaving_atom": 104}], "highest_filled_eV": -10.98, "lowest_empty_eV": 0.73}, "etchant_with_its_waters": {"molecules": "HF + 3 H₂O", "highest_filled_eV": -11.694}}, "mechanism": "associative: the centre takes a new group, and the bond breaks afterwards", "lowest_path_found": [{"point": "the reactants' complex", "molecules": "Si₂CH₈O₃ + HF + 3 H₂O", "free_energy_at_25_C_kJ_per_mol": {"ωB97M-V": 17.8, "PBE0-D3(BJ)": 11.6, "r²SCAN-D4": 8.6, "LC-ωPBE-D3(BJ)": 16.5, "CCSD(T)": 24.3, "ωB97M-V in C-PCM": 22.6}, "energy_without_thermal_terms_by_ωB97M-V_kJ_per_mol": -37.2, "centre": "Si2", "centre's_charge": 1.84, "centre's_neighbours": [{"atoms": "Si2–O5", "group": "O(Si), which leaves", "length_ang": 1.639, "bond_order": 0.71, "charge": -1.02, "hydrogen_bonds_accepted": 0}, {"atoms": "Si2–C1", "group": "CH₃", "length_ang": 1.841, "bond_order": 0.81, "charge": -0.94, "angle_from_the_leaving_atom": 109}, {"atoms": "Si2–O3", "group": "OH", "length_ang": 1.643, "bond_order": 0.77, "charge": -0.93, "hydrogen_bonds_accepted": 0, "angle_from_the_leaving_atom": 111}, {"atoms": "Si2–O4", "group": "OH", "length_ang": 1.654, "bond_order": 0.73, "charge": -0.91, "hydrogen_bonds_accepted": 1, "angle_from_the_leaving_atom": 105}]}, {"point": "saddle 1", "what": "Between the two ends of its descents, Si2–F7 forms and H19 moves from F7 to O9.", "unstable_mode_per_cm": "166i", "that_mode_mostly_changes": ["Si2–F7", "F7–H19"], "free_energy_at_25_C_kJ_per_mol": {"ωB97M-V": 71.5, "PBE0-D3(BJ)": 73.4, "r²SCAN-D4": 64.2, "LC-ωPBE-D3(BJ)": 76.1, "CCSD(T)": 80.8, "ωB97M-V in C-PCM": 76.5}, "energy_without_thermal_terms_by_ωB97M-V_kJ_per_mol": 6.4, "centre": "Si2", "centre's_charge": 1.81, "centre's_neighbours": [{"atoms": "Si2–O5", "group": "O(Si), which leaves", "length_ang": 1.698, "bond_order": 0.62, "charge": -1.04, "hydrogen_bonds_accepted": 0}, {"atoms": "Si2–C1", "group": "CH₃", "length_ang": 1.854, "bond_order": 0.8, "charge": -0.92, "angle_from_the_leaving_atom": 101}, {"atoms": "Si2–O3", "group": "OH", "length_ang": 1.68, "bond_order": 0.7, "charge": -0.87, "hydrogen_bonds_accepted": 1, "angle_from_the_leaving_atom": 96}, {"atoms": "Si2–O4", "group": "OH", "length_ang": 1.678, "bond_order": 0.7, "charge": -0.88, "hydrogen_bonds_accepted": 1, "angle_from_the_leaving_atom": 96}, {"atoms": "Si2–F7", "group": "F", "length_ang": 2.156, "bond_order": 0.23, "charge": -0.64, "hydrogen_bonds_accepted": 1, "angle_from_the_leaving_atom": 173}], "other_changing_bonds": [{"atoms": "F7–H19", "length_ang": 1.322, "bond_order": 0.27}, {"atoms": "O9–H19", "length_ang": 1.081, "bond_order": 0.56}]}, {"point": "intermediate 1", "what": "an adduct", "molecules": "Si₂CH₈O₃F⁻ + H₃O⁺ + 2 H₂O", "free_energy_at_25_C_kJ_per_mol": {"ωB97M-V": 64.2, "PBE0-D3(BJ)": 62.7, "r²SCAN-D4": 55.6, "LC-ωPBE-D3(BJ)": 66.2, "CCSD(T)": 70.4, "ωB97M-V in C-PCM": 69.9}, "energy_without_thermal_terms_by_ωB97M-V_kJ_per_mol": -7.4, "centre": "Si2", "centre's_charge": 1.81, "centre's_neighbours": [{"atoms": "Si2–O5", "group": "O(Si), which leaves", "length_ang": 1.814, "bond_order": 0.48, "charge": -0.99, "hydrogen_bonds_accepted": 1}, {"atoms": "Si2–C1", "group": "CH₃", "length_ang": 1.875, "bond_order": 0.77, "charge": -0.93, "angle_from_the_leaving_atom": 94}, {"atoms": "Si2–O3", "group": "OH", "length_ang": 1.701, "bond_order": 0.67, "charge": -0.87, "hydrogen_bonds_accepted": 1, "angle_from_the_leaving_atom": 88}, {"atoms": "Si2–O4", "group": "OH", "length_ang": 1.698, "bond_order": 0.68, "charge": -0.87, "hydrogen_bonds_accepted": 1, "angle_from_the_leaving_atom": 88}, {"atoms": "Si2–F7", "group": "F", "length_ang": 1.772, "bond_order": 0.46, "charge": -0.68, "hydrogen_bonds_accepted": 0, "angle_from_the_leaving_atom": 173}]}, {"point": "saddle 2", "what": "Between the two ends of its descents, H23 moves from O9 to O5.", "unstable_mode_per_cm": "507i", "that_mode_mostly_changes": ["O9–H23", "O5–H23"], "free_energy_at_25_C_kJ_per_mol": {"ωB97M-V": 59.1, "PBE0-D3(BJ)": 58.4, "r²SCAN-D4": 51.7, "LC-ωPBE-D3(BJ)": 60.9, "CCSD(T)": 65.1, "ωB97M-V in C-PCM": 61.1}, "energy_without_thermal_terms_by_ωB97M-V_kJ_per_mol": -4.5, "note": "By ωB97M-V, with the thermal terms, it lies under a neighbouring minimum, and so is no barrier from that side.", "centre": "Si2", "centre's_charge": 1.82, "centre's_neighbours": [{"atoms": "Si2–O5", "group": "OH(Si), which leaves", "length_ang": 1.913, "bond_order": 0.39, "charge": -0.9, "hydrogen_bonds_accepted": 0}, {"atoms": "Si2–C1", "group": "CH₃", "length_ang": 1.867, "bond_order": 0.78, "charge": -0.94, "angle_from_the_leaving_atom": 92}, {"atoms": "Si2–O3", "group": "OH", "length_ang": 1.686, "bond_order": 0.69, "charge": -0.88, "hydrogen_bonds_accepted": 1, "angle_from_the_leaving_atom": 86}, {"atoms": "Si2–O4", "group": "OH", "length_ang": 1.689, "bond_order": 0.69, "charge": -0.88, "hydrogen_bonds_accepted": 1, "angle_from_the_leaving_atom": 86}, {"atoms": "Si2–F7", "group": "F", "length_ang": 1.735, "bond_order": 0.49, "charge": -0.66, "hydrogen_bonds_accepted": 0, "angle_from_the_leaving_atom": 173}], "other_changing_bonds": [{"atoms": "O5–H23", "length_ang": 1.172, "bond_order": 0.45}, {"atoms": "O9–H23", "length_ang": 1.253, "bond_order": 0.38}]}, {"point": "intermediate 2", "what": "an adduct", "molecules": "Si₂CH₉O₃F + 3 H₂O", "free_energy_at_25_C_kJ_per_mol": {"ωB97M-V": 45.0, "PBE0-D3(BJ)": 50.4, "r²SCAN-D4": 46.2, "LC-ωPBE-D3(BJ)": 49.1, "CCSD(T)": 49.9, "ωB97M-V in C-PCM": 43.6}, "energy_without_thermal_terms_by_ωB97M-V_kJ_per_mol": -18.2, "centre": "Si2", "centre's_charge": 1.84, "centre's_neighbours": [{"atoms": "Si2–O5", "group": "OH(Si), which leaves", "length_ang": 2.002, "bond_order": 0.31, "charge": -0.85, "hydrogen_bonds_accepted": 0}, {"atoms": "Si2–C1", "group": "CH₃", "length_ang": 1.86, "bond_order": 0.78, "charge": -0.93, "angle_from_the_leaving_atom": 88}, {"atoms": "Si2–O3", "group": "OH", "length_ang": 1.669, "bond_order": 0.71, "charge": -0.9, "hydrogen_bonds_accepted": 0, "angle_from_the_leaving_atom": 82}, {"atoms": "Si2–O4", "group": "OH", "length_ang": 1.68, "bond_order": 0.69, "charge": -0.88, "hydrogen_bonds_accepted": 1, "angle_from_the_leaving_atom": 84}, {"atoms": "Si2–F7", "group": "F", "length_ang": 1.704, "bond_order": 0.52, "charge": -0.64, "hydrogen_bonds_accepted": 0, "angle_from_the_leaving_atom": 174}]}, {"point": "saddle 3", "what": "Between the two ends of its descents, Si2–O5 breaks.", "unstable_mode_per_cm": "118i", "that_mode_mostly_changes": ["Si2–O5"], "free_energy_at_25_C_kJ_per_mol": {"ωB97M-V": 42.8, "PBE0-D3(BJ)": 49.7, "r²SCAN-D4": 45.4, "LC-ωPBE-D3(BJ)": 49.6, "CCSD(T)": 47.9, "ωB97M-V in C-PCM": 42.0}, "energy_without_thermal_terms_by_ωB97M-V_kJ_per_mol": -15.7, "note": "By ωB97M-V, with the thermal terms, it lies under a neighbouring minimum, and so is no barrier from that side.", "centre": "Si2", "centre's_charge": 1.86, "centre's_neighbours": [{"atoms": "Si2–O5", "group": "OH(Si), which leaves", "length_ang": 2.328, "bond_order": 0.17, "charge": -0.88, "hydrogen_bonds_accepted": 0}, {"atoms": "Si2–C1", "group": "CH₃", "length_ang": 1.848, "bond_order": 0.81, "charge": -0.93, "angle_from_the_leaving_atom": 83}, {"atoms": "Si2–O3", "group": "OH", "length_ang": 1.653, "bond_order": 0.74, "charge": -0.9, "hydrogen_bonds_accepted": 0, "angle_from_the_leaving_atom": 78}, {"atoms": "Si2–O4", "group": "OH", "length_ang": 1.665, "bond_order": 0.71, "charge": -0.88, "hydrogen_bonds_accepted": 1, "angle_from_the_leaving_atom": 80}, {"atoms": "Si2–F7", "group": "F", "length_ang": 1.665, "bond_order": 0.57, "charge": -0.62, "hydrogen_bonds_accepted": 0, "angle_from_the_leaving_atom": 175}]}, {"point": "the products' complex", "molecules": "SiCH₅O₂F + SiH₄O + 3 H₂O", "free_energy_at_25_C_kJ_per_mol": {"ωB97M-V": 8.8, "PBE0-D3(BJ)": 7.0, "r²SCAN-D4": 4.6, "LC-ωPBE-D3(BJ)": 13.2, "CCSD(T)": 9.5, "ωB97M-V in C-PCM": 7.9}, "energy_without_thermal_terms_by_ωB97M-V_kJ_per_mol": -49.4, "centre": "Si2", "centre's_charge": 1.89, "centre's_neighbours": [{"atoms": "Si2–O5", "group": "OH(Si), which leaves", "length_ang": 3.664, "bond_order": 0, "charge": -0.9, "hydrogen_bonds_accepted": 1}, {"atoms": "Si2–C1", "group": "CH₃", "length_ang": 1.836, "bond_order": 0.81, "charge": -0.95}, {"atoms": "Si2–O3", "group": "OH", "length_ang": 1.624, "bond_order": 0.81, "charge": -0.93, "hydrogen_bonds_accepted": 0}, {"atoms": "Si2–O4", "group": "OH", "length_ang": 1.643, "bond_order": 0.74, "charge": -0.91, "hydrogen_bonds_accepted": 1}, {"atoms": "Si2–F7", "group": "F", "length_ang": 1.628, "bond_order": 0.61, "charge": -0.6, "hydrogen_bonds_accepted": 0}]}], "barrier": {"at_25_C_kJ_per_mol": {"ωB97M-V": 71.5, "PBE0-D3(BJ)": 73.4, "r²SCAN-D4": 64.2, "LC-ωPBE-D3(BJ)": 76.1, "CCSD(T)": 80.8, "ωB97M-V in C-PCM": 76.5}, "range_over_the_methods_kJ_per_mol": 16.6, "that_range_as_percent_of_ωB97M-V's_barrier": 23, "by_ωB97M-V_it_runs": "from the separate reactants to saddle 1", "its_parts_by_ωB97M-V_kJ_per_mol": {"energy_in_a_vacuum": -8.1, "the_continuum": 14.5, "zero_point_energy": 11.7, "thermal_enthalpy": -2.9, "minus_T_times_entropy": 56.2}, "the_same_rise_by_the_structures'_B3LYP-D4_kJ_per_mol": 77.2}, "rates": [{"celsius": 25, "barrier_by_ωB97M-V_kJ_per_mol": 71.5, "log10_of_the_rate_per_second_with_1_mol_per_L_of_etchant": {"ωB97M-V": 0.3, "PBE0-D3(BJ)": -0.1, "r²SCAN-D4": 1.5, "LC-ωPBE-D3(BJ)": -0.5, "CCSD(T)": -1.4, "ωB97M-V in C-PCM": -0.6}, "log10_of_the_dilute_rate_constant_from_the_separate_reactants_by_ωB97M-V_L_per_mol_s": 0.3}, {"celsius": 80, "barrier_by_ωB97M-V_kJ_per_mol": 82.3, "log10_of_the_rate_per_second_with_1_mol_per_L_of_etchant": {"ωB97M-V": 0.7, "PBE0-D3(BJ)": 0.4, "r²SCAN-D4": 1.8, "LC-ωPBE-D3(BJ)": 0.0, "CCSD(T)": -0.7, "ωB97M-V in C-PCM": -0.1}}], "net_reaction": {"about": "That bond's reaction with the neutral reagent, between separate molecules in the continuum with no explicit water, each at 1 mol/L but for water, which is pure. Against eight measured equilibria, ωB97M-V's net reactions are 28 kJ/mol (109%) too favourable for the four in which HF replaces a borate's OH, and 6 (47%) off on average for the rest. Against the NBS tables (Wagman et al., J. Phys. Chem. Ref. Data 11, Suppl. 2, 1982), ωB97M-V in SMD hydrates a lone HF 14 kJ/mol (43%) too weakly, and a water 4 kJ/mol (16%) too strongly, which by itself makes the side with HF too high.", "smiles": "C[Si](O)(O)O[SiH3] + F >> C[Si](O)(O)F + O[SiH3]", "free_energy_at_25_C_kJ_per_mol": {"ωB97M-V": -34.7, "PBE0-D3(BJ)": -32.7, "r²SCAN-D4": -36.9, "LC-ωPBE-D3(BJ)": -32.0, "CCSD(T)": -32.4, "ωB97M-V in C-PCM": -31.3}, "energy_without_thermal_terms_by_ωB97M-V_kJ_per_mol": -27.6}, "other_saddles_or_held_points": {"about": "These are the structures' own B3LYP-D4 energies, with no thermal terms, above the reactants' complex. None is on the paths above.", "list": [{"between": ["intermediate 1", "an adduct"], "is_a_saddle": true, "energy_kJ_per_mol": 52.4, "changing_bonds_ang": ["O–H 1.21", "O–H 1.20"]}, {"between": ["the reactants' complex", "an adduct"], "is_a_saddle": true, "energy_kJ_per_mol": 73.9, "changing_bonds_ang": ["Si–F 2.34", "O–H 1.44", "O–H 1.06"]}, {"between": ["the reactants' complex", "the products' complex"], "is_a_saddle": true, "energy_kJ_per_mol": 77.7, "changing_bonds_ang": ["Si–F 2.34", "O–H 1.36", "O–H 1.10"]}, {"between": ["the products' complex", "intermediate 1"], "is_a_saddle": true, "energy_kJ_per_mol": 94.7, "changing_bonds_ang": ["Si–O 1.80", "Si–F 1.75", "O–H 1.47", "O–H 1.05", "O–H 1.07", "O–H 1.41"]}]}, "starts_in_the_search": 9948, "series": ["Si–OSiH₃, with OH or CH₃ on the centre, in which what changes is the number of CH₃ groups on the centre", "Si(OH)₂R–OSiH₃, in which what changes is the group R on the centre", "Si(CH₃)(OH)₂–OSiH₃ with each etchant"], "structures_ang": {"the separate cluster": ["C -0.397 -0.706 -1.971", "Si 0.187 -0.639 -0.228", "O 1.637 -1.423 -0.179", "O -0.876 -1.294 0.856", "O 0.368 0.902 0.288", "Si 0.000 2.008 1.450", "H -0.552 -1.749 -2.290", "H -1.351 -0.166 -2.078", "H 0.341 -0.245 -2.646", "H 2.095 -1.509 0.671", "H -1.137 -2.221 0.750", "H 0.542 1.575 2.761", "H 0.614 3.298 1.059", "H -1.471 2.168 1.558"], "the reactants' complex": ["C 2.823 0.095 -1.641", "Si 1.221 -0.074 -0.751", "O 0.057 -0.512 -1.825", "O 0.768 1.314 0.026", "O 1.381 -1.197 0.433", "Si 0.745 -2.424 1.318", "F -2.462 0.250 -1.159", "O -2.686 -0.291 1.122", "O -0.740 1.003 2.290", "O -1.223 2.712 -1.115", "H 3.632 0.349 -0.938", "H 3.089 -0.847 -2.147", "H 2.763 0.890 -2.402", "H -0.882 -0.310 -1.615", "H 0.124 1.915 -0.439", "H -0.651 -2.701 0.898", "H 1.569 -3.641 1.122", "H 0.759 -2.046 2.752", "H -2.574 -0.017 -0.085", "H -2.563 -1.247 1.241", "H -1.931 0.162 1.625", "H -0.094 1.122 1.550", "H -0.260 0.523 2.982", "H -1.796 1.925 -1.229", "H -1.068 3.044 -2.013"], "saddle 1": ["C 1.638 1.174 1.894", "Si 0.740 0.480 0.428", "O -0.693 1.223 -0.038", "O 0.960 -1.137 0.035", "O 1.680 1.089 -0.848", "Si 2.801 0.535 -1.899", "F -0.596 -0.424 1.859", "O -1.172 -2.324 -1.349", "O -2.447 -1.516 0.792", "O -3.380 0.786 0.056", "H 1.742 2.264 1.764", "H 2.658 0.755 1.920", "H 1.150 0.975 2.856", "H -0.559 1.768 -0.830", "H 0.688 -1.737 0.747", "H 3.909 -0.166 -1.199", "H 3.365 1.697 -2.631", "H 2.208 -0.402 -2.889", "H -1.615 -1.064 1.313", "H -0.328 -1.887 -1.095", "H -1.465 -1.869 -2.154", "H -2.988 -0.706 0.509", "H -2.046 -1.885 -0.064", "H -3.818 1.294 0.757", "H -2.433 1.076 0.068"], "intermediate 1": ["C -0.986 1.175 2.363", "Si -0.927 -0.067 0.960", "O -0.017 -1.497 1.111", "O -1.814 0.225 -0.458", "O 0.509 0.698 0.159", "Si 1.711 1.674 0.714", "F -2.324 -0.962 1.584", "O -1.201 -0.112 -3.059", "O 1.134 -0.378 -2.063", "O 1.258 -2.679 -0.961", "H -0.069 1.122 2.973", "H -1.053 2.201 1.968", "H -1.841 1.010 3.035", "H -0.532 -2.199 1.535", "H -1.321 0.708 -3.563", "H 2.316 1.147 1.964", "H 2.758 1.727 -0.337", "H 1.228 3.054 0.971", "H -1.516 0.087 -2.137", "H -2.717 -0.117 -0.376", "H 1.250 -1.353 -1.763", "H 0.266 -0.312 -2.607", "H 0.897 0.105 -1.176", "H 0.837 -2.310 -0.138", "H 2.154 -2.946 -0.702"], "saddle 2": ["C -0.950 1.180 2.330", "Si -0.999 -0.070 0.943", "O -0.076 -1.476 1.056", "O -1.814 0.277 -0.495", "O 0.533 0.711 0.104", "Si 1.220 2.227 0.243", "F -2.391 -0.907 1.550", "O -0.983 -0.417 -3.018", "O 1.389 -0.475 -1.830", "O 1.757 -2.755 -0.510", "H -1.141 2.199 1.957", "H -1.712 0.960 3.090", "H 0.033 1.186 2.824", "H -0.584 -2.204 1.444", "H -1.357 -0.173 -2.136", "H 0.189 3.280 0.097", "H 1.898 2.372 1.551", "H 2.211 2.336 -0.851", "H -1.394 -1.265 -3.245", "H -2.741 -0.004 -0.459", "H 1.616 -1.386 -1.491", "H 0.581 -0.570 -2.411", "H 0.945 0.122 -0.822", "H 2.619 -2.812 -0.069", "H 1.151 -2.334 0.149"], "intermediate 2": ["C -0.833 -0.119 -2.694", "Si -1.472 -0.593 -1.013", "O -1.396 -2.180 -0.500", "O -1.689 0.612 0.137", "O 0.419 -0.597 -0.356", "Si 1.209 -1.829 0.472", "F -3.129 -0.667 -1.402", "O 1.640 1.641 -0.527", "O 1.810 2.097 2.114", "O -0.549 0.837 2.613", "H -1.650 0.097 -3.397", "H -0.225 -0.940 -3.107", "H -0.182 0.767 -2.630", "H -2.229 -2.671 -0.556", "H -2.600 0.940 0.186", "H 0.491 -2.176 1.715", "H 2.539 -1.267 0.810", "H 1.378 -3.011 -0.397", "H 0.919 0.296 -0.454", "H 2.525 1.551 -0.912", "H 1.782 1.893 0.427", "H 1.701 3.019 2.394", "H 0.960 1.648 2.361", "H -0.958 0.704 1.723", "H -0.463 -0.051 2.991"], "saddle 3": ["C -0.995 -0.259 -2.679", "Si -1.703 -0.519 -0.991", "O -1.586 -2.020 -0.307", "O -1.641 0.762 0.070", "O 0.543 -0.617 -0.389", "Si 1.245 -1.814 0.522", "F -3.341 -0.497 -1.287", "O 1.903 1.613 -0.668", "O 1.966 2.152 1.989", "O -0.417 0.935 2.537", "H -1.797 -0.075 -3.410", "H -0.426 -1.145 -2.999", "H -0.310 0.601 -2.687", "H -2.424 -2.479 -0.147", "H -2.487 1.223 0.191", "H 0.549 -1.986 1.819", "H 2.650 -1.412 0.784", "H 1.235 -3.093 -0.223", "H 1.051 0.240 -0.532", "H 1.969 1.892 0.283", "H 1.380 2.305 -1.103", "H 1.136 1.678 2.252", "H 2.685 1.659 2.412", "H -0.839 0.811 1.654", "H -0.344 0.044 2.910"], "the products' complex": ["C -1.418 0.774 -3.112", "Si -1.327 0.611 -1.286", "O -1.380 -0.955 -0.858", "O -0.052 1.394 -0.607", "O 1.971 -0.217 0.079", "Si 2.261 -1.652 -0.705", "F -2.605 1.387 -0.641", "O 0.992 -0.065 2.543", "O -1.006 -1.734 1.662", "O -0.143 2.336 2.017", "H -2.324 0.288 -3.506", "H -1.434 1.836 -3.406", "H -0.539 0.300 -3.578", "H -1.249 -1.232 0.094", "H 0.759 0.848 -0.424", "H 1.447 -2.744 -0.120", "H 1.897 -1.438 -2.125", "H 3.697 -2.014 -0.612", "H 1.736 -0.223 1.048", "H 0.592 0.844 2.508", "H 1.498 -0.120 3.368", "H -1.797 -1.588 2.202", "H -0.305 -1.175 2.073", "H -1.058 2.424 2.324", "H -0.214 2.115 1.061"]}, "run_times": ["search by a learned potential (OrbMol-v2) plus a model of solvation (25 atoms): 831 s on 32 vCPUs (AMD EPYC).", "convergence of saddles, with the descents to their ends, by B3LYP-D4 in C-PCM water, in PySCF, 7 runs (25 atoms): 353 to 1,005 s each on 8 vCPUs (AMD EPYC, Intel Xeon).", "relaxation of the lowest candidates by B3LYP-D4 in C-PCM water, in PySCF, 4 runs (25 atoms): 311 to 360 s each on 8 vCPUs (AMD EPYC, Intel Xeon).", "vibrations by B3LYP-D4 in C-PCM water, in PySCF, 7 runs (25 atoms): 561 to 857 s each on 16 vCPUs (AMD EPYC, Intel Xeon).", "search by a learned potential (OrbMol-v2) plus a model of solvation, 2 runs (11 to 14 atoms): 100 to 238 s each on 16 vCPUs (AMD EPYC, Intel Xeon).", "relaxation of the lowest candidates by B3LYP-D4 in C-PCM water, in PySCF, 5 runs (2 to 14 atoms): 12 to 193 s each on 4 vCPUs (AMD EPYC).", "vibrations by B3LYP-D4 in C-PCM water, in PySCF, 5 runs (2 to 14 atoms): 7 to 393 s each on 4 vCPUs (AMD EPYC, Intel Xeon).", "search by a learned potential (OrbMol-v2) plus a model of solvation, 3 runs (2 to 10 atoms): 11 to 195 s each on 4 vCPUs (AMD EPYC).", "def2-TZVPD single points in PySCF, in four functionals in SMD water, and in ωB97M-V also in C-PCM and a vacuum, 12 runs (2 to 25 atoms): 11 to 826 s each on 4 vCPUs (AMD EPYC)."]}